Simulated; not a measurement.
{"formula": "BaScP", "space_group": "P4/nmm", "property": "orbital make-up of the electronic states", "method": {"name": "r²SCAN+rVV10, with Löwdin's projections of the states", "program": "our DFT code", "known_error": "In our tests on 61 crystals, our DFT code and VASP agreed within 0.05 eV on a centre and 1 point on a share nine times in ten, but another choice of orbitals often changes a share by 10 to 60% of itself, and typically moves a centre by 0.1 eV, or by 0.3 for an early metal's d and 0.7 for a metal's p."}, "notes": ["Our DFT code projects the states on free atoms' orbitals, made orthogonal by Löwdin's method, and our own script averages over energy, so counts and shares are approximate.", "A shell's centre is the mean energy of the middle 80% of its filled states, over all its element's atoms, and its marks are the means around their 10% and 90% points. Its count includes its share of the bonds, so a formally empty shell has one too.", "Energies are from the Fermi level, and states are counted down to −17 eV. A shell may have gaps between its marks, so its centre is a mean and needn't be a level. Weight in a distant band can pull a mark far out, and the centre too.", "Densities of states are of both spins, and are converged to about 5%, except beside narrow peaks and in dips. Those at the Fermi level are averaged over about 0.1 eV, so beside a steep edge they take in its tail.", "The rest of the states lies in shells that aren't named, such as most elements' outer s, or in no orbital, as between the atoms. Most metals' empty p shells aren't projected on, so their neighbours' counts and shares take in part of that weight.", "The empty d shell of Ba is projected on for the shares, and not for the counts.", "The d shells of Ba and Sc are wide enough to take in part of the neighbours' states, so their weight in the filled states and at the Fermi level can be too high.", "These states are calculated without spin–orbit coupling, which would split Ba 5p."], "caution": "The crystal's structure or ground state is in some doubt; see the notes after the results.", "values": {"filled_shells": {"Ba 5p": {"electrons_per_atom": 6.0, "centre_eV": -14.39, "lower_mark_eV": -14.6, "upper_mark_eV": -14.2}, "Sc 3d": {"electrons_per_atom": 2.0, "centre_eV": -1.95, "lower_mark_eV": null, "upper_mark_eV": -0.2}, "P 3p": {"electrons_per_atom": 4.4, "centre_eV": -3.15, "lower_mark_eV": -4.1, "upper_mark_eV": -2.5}}, "states_at_the_fermi_level_per_eV_per_atom": 0.63, "mean_states_per_eV_per_atom_in_ranges_from_the_fermi_level": {"−1.5 to 0 eV": 0.44, "−0.3 to 0 eV": 0.59, "0 to 0.3 eV": 0.83, "0 to 1.5 eV": 0.89}, "shares_at_the_fermi_level_percent": {"Sc 3d": 52, "Ba 5d": 27, "P 3p": 6, "the rest": 15}, "states_at_the_fermi_level_per_eV_per_atom_of_its_element": {"Ba 5d": 0.51, "Sc 3d": 0.99, "P 3p": 0.11}}, "structure": {"origin_choice": 2, "cell": {"a": 4.261, "c": 10.315}, "sites": [["Ba", "2c", 0.25, 0.25, 0.3075], ["Sc", "2a", 0.75, 0.25, 0], ["P", "2c", 0.25, 0.25, 0.8422]], "relaxed_in": "r²SCAN+rVV10", "starting_structure": "a calculated one from the Alexandria database"}, "ground_state": {"method": "r²SCAN+rVV10", "program": "our DFT code", "energy_above_hull_meV_per_atom": 41, "magnetic_order": "ferromagnetic"}, "notes_on_the_results": {"notes": ["Part of Sc 3d lies far down, among the s bands, which pull its lower mark down to −6.3 eV, so that isn't given as a value.", "Within 1.5 eV of the Fermi level the density of states, per eV and atom and averaged over about 0.1 eV, is highest (1.26) at +0.95 eV. It stays above half of that from −0.03 to +1.28 eV. Within 1.5 eV of the Fermi level it is lowest (0.018) at the lower end of that range.", "The remaining notes are on the crystal's structure and ground state.", "DFT often gives a metal weak moments that the real one lacks, so this one's may not be real."]}, "run_times": {"this_property": ["Our DFT code, r²SCAN+rVV10 single point with density of states, 2 runs (6 atoms, 256 k-points, 1,792-point k-mesh for the density of states, spin-polarised): 96 s to 1.7 min each on 16 vCPUs (AMD EPYC).", "Of these, the runs added for the analysis of the shells (methods run: r²SCAN+rVV10) used 28 vCPU-minutes.", "Of these, the runs added for the analysis of the Fermi level (methods run: r²SCAN+rVV10) used 26 vCPU-minutes.", "A calculation may also rest on runs that weren't added for it."]}}